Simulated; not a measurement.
{"formula": "Nb4MnRu5", "space_group": "C2/m", "property": "magnetic ground state among collinear orders", "method": {"name": "r²SCAN", "program": "dft", "known_error": "On metals of V to Ni other than oxides and halides in our tests, it told rightly whether a magnet has a net moment or is an antiferromagnet in 82 of 96, made strong magnets' net moments 14% too large on average, and gave moments to 13 of 22 that have no magnetic order. Its competing phases and elements may have used any of our builds. Put on one zero, their energies agreed within 0.13 meV per atom in nine of ten, but about one magnetic run in fifty ended in another state."}, "notes": ["The moments are spins alone, and a site's is that within a sphere whose radius is about 0.4 of its atom's shortest bond.", "A label such as Nb1 counts that element's sites, in the structure's order.", "Moments that are too large can reverse the polarisation's sign, as they do in iron.", "In our tests r²SCAN made most magnetic metals' net moments too large, a few by over half. A weak moment can be several times too large, and even a large one may not be real."], "caution": "Some of these results are doubtful; see the notes after them.", "values": {"magnetic_order": "ferromagnetic", "kind_of_order_is_decided_in_this_method": true, "net_moment_μB_per_formula_unit": 2.75, "magnetisation_T": 0.21, "site_moments_μB": {"Nb1": -0.13, "Nb2": -0.15, "Mn": 3.15, "Ru1": 0.18, "Ru2": 0.07, "Ru3": 0.05}, "spin_polarisation_at_fermi_level_percent": -15, "list_of_orders": [{"order": "parallel spins", "energy_meV_per_magnetic_atom": 0}, {"order": "spins opposed in none of the Mn–Mn pairs at 4.30 Å, half at 5.35 Å and none at 7.48 Å", "energy_meV_per_magnetic_atom": 18.2}, {"order": "spins opposed in none of the Mn–Mn pairs at 4.30 Å, all at 5.35 Å and none at 7.48 Å", "energy_meV_per_magnetic_atom": 35}, {"order": "spins opposed in none of the Mn–Mn pairs at 4.30 Å, none at 5.35 Å and all at 7.48 Å", "energy_meV_per_magnetic_atom": 53}, {"order": "spins opposed in all of the Mn–Mn pairs at 4.30 Å, none at 5.35 Å and half at 7.48 Å", "energy_meV_per_magnetic_atom": 57}]}, "structure": {"cell": {"a": 14.532, "b": 4.295, "c": 5.349, "beta": 112.72}, "sites": [["Nb", "4i", 0.1979, 0, 0.2668], ["Nb", "4i", 0.4155, 0, 0.1827], ["Mn", "2a", 0, 0, 0], ["Ru", "2c", 0, 0, 0.5], ["Ru", "4i", 0.2025, 0, 0.7889], ["Ru", "4i", 0.3841, 0, 0.636]], "relaxed_in": "r²SCAN", "starting_structure": "a calculated one from the Alexandria database"}, "ground_state": {"method": "r²SCAN", "program": "dft", "energy_above_hull_meV_per_atom": 95}, "notes_on_the_results": {"notes": ["By their coarse meshes of k-points, the list's energies can be several meV off.", "The polarisation is averaged over about 0.1 eV, and is negative since it favours the minority spin.", "This is the lowest state found from seven collinear starts. The list's distances and energies, per Mn, are from rougher runs with fewer k-points, on the structure relaxed from parallel spins. With the two compared states relaxed and with the full k-points, the best other state of short period (spins opposed in none of the pairs at 4.30 Å, all at 5.35 Å and none at 7.48 Å) lies 33 meV per Mn higher. An order that turns over less often, as with two layers up and two down, or unevenly, as with one spin in four, lies closer to parallel spins, at +18.6 meV per Mn with the full k-points, but isn't counted as the best other state. The list leaves out further states, from +75 up."]}}